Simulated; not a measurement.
{"formula": "TlYSe2", "space_group": "P6_3/mmc", "property": "spin–orbit splittings at the band edges", "method": {"name": "r²SCAN with spin–orbit coupling", "program": "dft", "known_error": "In our tests on 11 semiconductors with no atom heavier than tellurium, r²SCAN's split-off energies were typically 5% under the measured ones (in Carrier and Wei, arXiv:cond-mat/0403409), while its gaps are usually too narrow, and its spin splittings have had only one test against measurement (Sakano et al., arXiv:1205.3005)."}, "notes": ["The bands, and so the gap, were made self-consistent with spin–orbit coupling, with no atom moved.", "The crystal has an inversion, which with time reversal keeps every level twofold, so no band's spins are split.", "The remaining notes are on the crystal's structure and ground state.", "The gap in r²SCAN+rVV10 is typically 20 to 30% too narrow, by our tests.", "With spin–orbit coupling a gap in r²SCAN+rVV10 is usually too narrow, so it needn't be nearer the real one than the gap without."], "values": {"r²SCAN_gap_without_the_coupling_eV": 1.51, "r²SCAN_gap_with_the_coupling_eV": 1.28, "valence_top_at": "Γ", "conduction_bottom_at": "K", "valence_spin_splitting_meV": 0, "valence_spin_splitting_coefficient_α_eV_Å": 0, "conduction_spin_splitting_meV": 0, "conduction_spin_splitting_coefficient_α_eV_Å": 0}, "structure": {"cell": {"a": 4.129, "c": 15.464}, "sites": [["Tl", "2c", "1/3", "2/3", 0.25], ["Y", "2a", 0, 0, 0], ["Se", "4f", "1/3", "2/3", 0.603]], "relaxed_in": "r²SCAN+rVV10", "starting_structure": "a calculated one from the Alexandria database"}, "ground_state": {"method": "r²SCAN+rVV10", "program": "dft", "energy_above_hull_meV_per_atom": 0, "magnetic_order": "none"}, "notes_on_the_results": {"notes": ["Without the coupling, neither edge is a threefold level that lies clear of the other bands, so no split-off energy is given."]}, "run_times": {"this_property": ["r²SCAN single point, 2 runs (8 atoms): 10 s (243 k-points) and 14 s (72 k-points) on 4 vCPUs (Intel Xeon).", "r²SCAN single point with band energies, 2 runs (8 atoms, 72 k-points): 11 s (bands at 6 k-points) and 16 s (bands at 47 k-points) on 4 vCPUs (Intel Xeon).", "r²SCAN+SOC single point with band energies (8 atoms, 72 k-points, with a search for the band edges over many further k-points): 9 s on 16 vCPUs (Intel Xeon).", "Together these used 5.8 vCPU-minutes."]}}